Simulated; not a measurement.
{"material": "amorphous Al₄₉Y₃₆Si₁₅ oxide", "family": "silicate glasses and oxynitrides", "design": {"base": "Al", "second": "Si", "second_percent": 15, "third": "Y", "third_percent": 36, "fourth": null, "fourth_percent": 0, "nitrogen": 0}, "nominal_atomic_percent": {"Al": 19.03, "O": 61.17, "Si": 5.83, "Y": 13.98}, "method": "One cell of this glass, which learned potentials quenched from the melt and DFT then relaxed. One cell's values scatter about the glass's. Springs kept the hot anions from pairing. So fast a quench leaves more disorder than a real glass has, and the composition may really crystallise or unmix. VASP then calculated the cells in r²SCAN+rVV10 at one k-point, without spin. A cell counts as relaxed if no force is over 0.15 eV/Å. A learned potential proposes how the ions follow a strain or a field, and directions in which it slides are pinned. That can leave one cell's modulus a fifth too high. The moduli are Voigt's averages, an upper bound. Neighbours are counted within 1.32 times the cation's usual distance to its three nearest anions, and their means are over the cations. The mean bond length averages each kind of bond's median. The formation energy is from the elements' crystals and molecules, whose runs had their own cutoff and k-meshes, with no correction. The electrons' responses are plain r²SCAN's. The spectrum is of independent electrons on a finer mesh, with the empty bands raised by HSE06's shift. Tauc's line is fitted where α is 30,000 to 200,000 per cm, and no gap is given where it ends well below the cells' lowest transitions. The index is at 633 nm, from ε∞ in a finite field, with that spectrum's dispersion.", "check_against_measurements": {"summary": "Against measurements on dense films and bulk glasses of oxides and oxynitrides, this method's mean error, and its root-mean-square error in a change, were: density 1% low and 5% (45 cases); Young's modulus 18% low and 21% (29 cases); index 1% high and 3% (34 cases); dielectric constant κ 3% low and 37% (76 cases); Tauc gap 13% low and 23% (31 cases, and 1 with no value). Over amorphous materials of all sorts, they were 1% high and 2% for 50 bond lengths, and 1% high and 13% for 53 coordination numbers. No formation energy or thermal conductivity was compared.", "properties": {"density": {"bar": "met", "least_change_taken_as_resolved": "12%"}, "Young's modulus": {"bar": "missed, with an error in a change of 21% (23% among films), against a bar of 11% and 64% for predicting no change", "least_change_taken_as_resolved": "26%"}, "refractive index": {"bar": "missed, with an error in a change of 4.1% among films, against a bar of 3.5% and 19% for predicting no change", "least_change_taken_as_resolved": "7%"}, "dielectric constant κ": {"bar": "missed, with an error in a change of 37% (45% among films), against a bar of 15% and 90% for predicting no change", "least_change_taken_as_resolved": "57%"}, "Tauc gap": {"bar": "missed, with an error in a change of 23%, against a bar of 9% and 39% for predicting no change", "least_change_taken_as_resolved": "26%"}, "mean bond length": {"bar": "missed, with an error in a change of 2.7% among films, against a bar of 2% and 22% for predicting no change", "least_change_taken_as_resolved": "4%"}, "mean coordination number": {"bar": "missed, with an error in a change of 13% (15% among films), against a bar of 10% and 69% for predicting no change", "least_change_taken_as_resolved": "17%"}}}, "atoms_in_the_cell": {"Al": 19, "O": 63, "Si": 6, "Y": 15}, "density_g_per_cm3": 3.667, "youngs_modulus_gpa": 93.926, "mean_coordination": 4.875, "mean_bond_length_angstrom": 2.005, "formation_energy_ev_per_atom": -3.417, "static_dielectric_constant": 9.8, "refractive_index": 1.735, "tauc_gap_ev": 5.979, "bulk_modulus_gpa": 82.011, "shear_modulus_gpa": 35.874, "electronic_dielectric_constant": 2.954, "hse06_gap_between_levels_at_gamma_ev": 5.423, "failures": [], "structure_from_the_learned_potential": {"cubic_cell_side_angstrom": 11.14, "positions_angstrom": {"Al": [[7.8, 10.66, 4.631], [3.443, 1.473, 5.659], [3.707, 6.997, 3.527], [8.632, 8.428, 6.4], [5.809, 4.12, 8.606], [4.006, 10.208, 2.836], [8.381, 6.33, 5.148], [5.59, 6.823, 9.863], [9.443, 8.37, 3.403], [10.229, 10.368, 8.42], [2.172, 3.052, 3.198], [0.67, 6.334, 2.046], [1.617, 3.878, 6.114], [7.123, 9.752, 1.684], [5.174, 7.922, 1.186], [1.415, 8.527, 3.599], [9.242, 2.101, 5.004], [8.825, 3.737, 10.033], [0.102, 0.694, 2.935]], "O": [[11.022, 7.756, 2.892], [3.487, 2.404, 4.167], [8.833, 9.02, 1.896], [9.69, 10.565, 10.041], [3.145, 3.831, 1.814], [0.537, 9.576, 7.805], [7.254, 7.335, 6.101], [0.226, 6.992, 0.431], [8.483, 6.938, 3.493], [8.852, 9.486, 7.73], [8.509, 2.716, 3.508], [7.912, 4.713, 4.936], [4.296, 6.361, 5.067], [9.765, 7.054, 6.081], [4.323, 9.47, 6.616], [10.621, 1.155, 4.519], [5.938, 3.675, 3.559], [6.527, 9.894, 5.512], [5.926, 3.663, 6.897], [9.407, 5.383, 10.503], [1.862, 9.11, 0.311], [5.034, 0.916, 6.42], [4.853, 6.576, 2.26], [9.287, 7.924, 10.5], [1.191, 8.553, 5.329], [1.075, 1.994, 2.315], [7.605, 4.759, 2.101], [9.024, 2.835, 0.356], [3.19, 8.736, 3.353], [2.242, 0.35, 6.291], [6.804, 8.264, 0.556], [9.126, 9.424, 4.862], [7.007, 10.926, 0.352], [0.218, 6.733, 9.071], [2.047, 6.652, 3.035], [6.376, 5.725, 11.0], [6.602, 0.373, 8.872], [1.896, 5.306, 7.092], [10.126, 2.831, 9.192], [2.765, 7.916, 8.194], [0.762, 10.236, 3.312], [4.288, 10.99, 4.363], [0.801, 2.935, 7.375], [6.005, 2.398, 0.837], [3.184, 3.06, 6.578], [4.336, 7.664, 10.825], [1.028, 0.22, 11.056], [5.0, 5.705, 8.56], [9.389, 2.898, 6.584], [6.259, 8.051, 8.805], [7.402, 3.534, 9.063], [10.057, 0.51, 1.65], [4.63, 3.001, 9.347], [8.031, 0.96, 5.551], [3.409, 10.875, 9.978], [2.786, 5.28, 10.706], [1.76, 3.043, 10.667], [10.453, 0.736, 7.531], [3.353, 11.065, 1.443], [5.399, 9.381, 2.175], [7.431, 10.952, 2.995], [1.344, 3.989, 4.436], [0.762, 4.677, 1.402]], "Si": [[2.112, 4.221, 0.601], [7.526, 4.032, 3.537], [10.471, 2.37, 7.681], [10.331, 6.708, 10.284], [2.45, 10.636, 0.165], [5.092, 10.563, 5.708]], "Y": [[7.04, 1.808, 7.33], [2.697, 3.865, 8.756], [2.739, 10.078, 7.983], [11.053, 2.046, 0.266], [4.677, 4.159, 5.248], [5.167, 7.451, 6.937], [0.845, 7.219, 6.998], [5.281, 1.088, 10.452], [7.56, 9.622, 9.682], [7.871, 1.518, 1.586], [5.41, 4.374, 1.393], [10.633, 9.658, 0.612], [8.107, 6.606, 1.05], [2.256, 7.35, 10.216], [0.392, 10.596, 5.674]]}}, "structure_relaxed_by_dft": {"cubic_cell_side_angstrom": 11.103, "positions_angstrom": {"Al": [[7.862, 10.788, 4.615], [3.434, 1.54, 5.743], [3.694, 6.92, 3.518], [8.339, 8.557, 6.336], [5.781, 4.037, 8.594], [4.059, 10.118, 2.853], [8.158, 6.381, 5.141], [5.557, 6.757, 9.814], [9.39, 8.345, 3.425], [10.16, 10.383, 8.377], [2.181, 2.98, 3.215], [0.618, 6.301, 2.066], [1.643, 3.896, 6.104], [7.115, 9.717, 1.691], [5.177, 7.845, 1.18], [1.421, 8.462, 3.598], [9.37, 2.237, 4.948], [8.801, 3.727, 9.992], [0.131, 0.659, 2.891]], "O": [[10.956, 7.679, 2.976], [3.503, 2.342, 4.183], [8.805, 8.977, 1.891], [9.667, 10.605, 10.01], [3.12, 3.802, 1.843], [0.51, 9.573, 7.782], [7.001, 7.412, 6.005], [0.1, 6.985, 0.492], [8.378, 6.94, 3.48], [8.774, 9.515, 7.705], [8.674, 2.896, 3.466], [7.556, 4.787, 4.903], [4.255, 6.212, 5.036], [9.519, 7.131, 6.08], [4.381, 9.42, 6.57], [10.623, 1.126, 4.47], [5.99, 3.414, 3.406], [6.725, 10.056, 5.721], [5.963, 3.575, 6.901], [9.335, 5.384, 10.429], [1.843, 9.015, 0.356], [5.0, 0.924, 6.456], [4.844, 6.499, 2.252], [9.229, 7.945, 10.398], [1.187, 8.518, 5.334], [1.118, 1.943, 2.276], [7.541, 4.781, 2.058], [9.003, 2.82, 0.345], [3.209, 8.677, 3.404], [2.248, 0.354, 6.249], [6.787, 8.229, 0.519], [9.104, 9.476, 4.826], [6.991, 10.886, 0.361], [0.235, 6.738, 9.075], [2.031, 6.629, 3.004], [6.359, 5.681, 10.94], [6.542, 0.31, 8.845], [1.755, 5.336, 7.077], [10.12, 2.873, 9.133], [2.782, 7.865, 8.132], [0.773, 10.159, 3.269], [4.524, 10.897, 4.313], [0.966, 2.853, 7.423], [5.994, 2.379, 0.758], [3.257, 3.171, 6.548], [4.325, 7.616, 10.785], [1.059, 0.181, 11.043], [4.897, 5.596, 8.567], [9.621, 3.087, 6.465], [6.205, 7.965, 8.736], [7.38, 3.464, 9.041], [10.011, 0.498, 1.642], [4.592, 2.932, 9.329], [8.07, 1.178, 5.461], [3.393, 10.742, 9.933], [2.775, 5.271, 10.731], [1.742, 3.038, 10.635], [10.352, 0.792, 7.467], [3.407, 10.95, 1.437], [5.436, 9.264, 2.207], [7.397, 10.941, 2.99], [1.284, 3.877, 4.435], [0.719, 4.662, 1.412]], "Si": [[2.076, 4.193, 0.636], [7.499, 4.031, 3.479], [10.534, 2.419, 7.636], [10.261, 6.709, 10.244], [2.464, 10.529, 0.181], [5.18, 10.544, 5.734]], "Y": [[7.057, 1.731, 7.341], [2.712, 3.896, 8.751], [2.743, 10.021, 7.911], [11.007, 1.991, 0.212], [4.864, 4.071, 5.162], [4.934, 7.333, 6.947], [0.655, 7.199, 6.958], [5.244, 1.012, 10.429], [7.512, 9.543, 9.649], [7.822, 1.55, 1.59], [5.37, 4.323, 1.321], [10.583, 9.625, 0.592], [8.096, 6.606, 1.055], [2.249, 7.316, 10.169], [0.377, 10.551, 5.643]]}}, "run_times": ["melt and quench on the learned potential PET-MAD-S 1.6 (with VASP's single points, to correct its pressure), 6 runs (98 to 103 atoms): 3,761 to 7,733 s each on 4 vCPUs (AMD EPYC, Intel Xeon).", "r²SCAN+rVV10 relaxation in VASP, 6 runs (98 to 103 atoms): 472 to 958 s each on 16 vCPUs (AMD EPYC).", "r²SCAN response to a field in VASP, 4 runs (98 to 103 atoms): 957 to 2,070 s each on 16 vCPUs (AMD EPYC, Intel Xeon).", "r²SCAN+rVV10 force constants in VASP, 4 runs (98 to 103 atoms): 652 to 3,336 s each on 16 vCPUs (AMD EPYC, Intel Xeon).", "r²SCAN+rVV10 elastic constants in VASP, 6 runs (98 to 103 atoms): 709 to 3,607 s each on 16 vCPUs (AMD EPYC, Intel Xeon).", "HSE06 levels in VASP, 4 runs (98 to 103 atoms): 112 to 262 s each on 16 vCPUs (AMD EPYC, Intel Xeon).", "r²SCAN optical spectrum in VASP, 4 runs (98 to 103 atoms): 795 to 1,215 s each on 16 vCPUs (AMD EPYC)."]}